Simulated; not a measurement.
{"film": "amorphous In–Ga–Zn oxide (In:Ga:Zn = 3:1:2)", "defect": "an oxygen vacancy", "method": "Plane-wave PAW DFT in VASP 6.6.1, with the potentials In_d, Ga_d_GW, Zn, O and H, at 450 eV, in a periodic amorphous cell of about 72 metal atoms, made self-consistent at the one k-point (¼, ¼, ¼). Each run begins with a rough one in PBEsol, which in a charged cell gives a BRMIX warning, as it starts from neutral atoms. Every run is a single point at a structure that r²SCAN relaxed in our DFT code, in a cell that a learned potential had quenched. A defect's structure is a minimum from a search about one site. It needn't be the lowest there, nor its charge the stable one. The cell has one defect for about 100 O, and a uniform background cancels any charge. Its O are matched to the perfect film's by the least movement, which also names any vacant site, and a distance from the defect is from the nearest of that site and its H. The O K edge is the absorption of X-rays by one O's 1s electron, in the dipole approximation, as the mean of three polarisations. The cell is made self-consistent, without spin, with a whole 1s electron or half of one taken from that O and from the cell, in the meta-GGA r²SCAN or LAK. With that density held, the empty levels are found at four special k-points. A line's energy is its level, plus the cost in total energy of the whole hole in the same functional, plus one constant for each method, which puts crystalline ZnO's highest peak at 537.6 eV, the median of seven published spectra, which span 1.1 eV. Lines are Gaussians, 1 eV wide at half height, and there are no vibrations or excitations of a second electron. Everything is for 528 to 548 eV. The edge is where the cross-section first reaches 0.25 Mb, the mean energy is weighted by it, and a peak is a maximum that stands out by 3% of the highest. An initial-state shift is the depth of r²SCAN's 1s level with no hole, less the mean in the perfect cell. For that, the levels of the half of the atoms that lie furthest from the defect are aligned with the perfect cell's. The O is the hydroxyl's, or at a vacancy the one within 4 Å whose level the vacancy changes most, up or down. It's compared with the O at the same site of the perfect film. A film's spectrum would be the mean over all its O. In, Ga and Zn count as bonded to O within 2.65, 2.35 and 2.5 Å, and to H within 2.45, 2.2 and 2.25, and H to O within 1.3.", "film's_making": "The film is modelled by 7 cubic, periodic and stoichiometric cells of 168 atoms, with no surface and no hydrogen of their own. A learned potential cooled each from a melt, at 10 K/ps from 1,900 to 700 K, at no pressure. 1 more of this film's cells was dropped for beginning to crystallise. r²SCAN relaxed the cells to zero pressure, though a cube keeps a shear stress of about 1 GPa, and aged them: it put a vacancy (neutral, and +2) or a proton at each O, or a hydride beside each metal atom, relaxed, undid that and relaxed again, and kept any form that was over 0.04 eV lower with no O–O or metal–metal bond. A wider search can still find lower ones. A sputtered or ALD film isn't made so, and its structure may differ.", "known_errors": "At three sites in r²SCAN with a whole hole, a 3×3×3 mesh in place of the four k-points changed the cross-section by 1% on average, and moved the edge and peaks by at most 0.1 eV, though a faint peak can come or go. No larger cell was tried, and no second code has repeated a spectrum.", "lab_check": "Six measured peaks of crystalline β-Ga₂O₃, In₂O₃ and Mg(OH)₂ were compared with our nearest ones. On the scale that we had fixed beforehand, from the highest peaks of ZnO and MgO, r²SCAN's with a whole hole were 1.0 eV off on average, or 30% of the peaks' spacing, which misses our bar of 15%. That matched different peaks of MgO, so after seeing the spectra we set the scale here on ZnO alone. On it the miss is 0.5 eV (15%) with a whole hole in either functional, which is no fresh test. Half a hole does as well on the oxides, but gives no separate first peak in the hydroxide. The heights weren't checked, and we found no measured spectrum of a film like these or of a defect.", "series": "O K edges: oxygen vacancies in amorphous In–Ga–Zn oxide (In:Ga:Zn = 3:1:2)", "cell": {"name": "cell 5, site 82", "atoms_with_no_defect": "In36 Ga12 Zn24 O96", "side_Å": 13.01, "film's_density_g/cm³": 6.19}, "charge": "0", "metals_about_the_vacant_site_in_the_perfect_film": "In3", "atoms_within_4_Å_of_the_defect_or_described_below,_by_their_numbers_in_this_cell,_xyz_in_Å": "the vacant site: 0.00 0.00 0.00; In 25: 0.43 0.90 0.86; In 13: -1.31 -0.50 -1.24; In 1: 2.07 -1.01 -1.15; O 125: 2.53 0.33 0.46; O 133: 0.50 -0.95 -2.49; O 93: 0.80 -0.30 2.60; O 112: 1.19 2.81 0.05; O 121: -1.08 -2.75 -1.20; O 109: -1.46 1.24 -2.67; O 81: -0.41 2.45 2.26; O 124: 2.29 1.24 -2.22; O 86: -3.38 -0.75 -0.29; In 0: 2.78 -1.06 2.07; O 144: 2.75 -2.37 0.29; O 118: -0.76 -2.96 2.07; Zn 54: -3.54 0.38 1.20; O 127: -2.44 -0.13 2.85; In 30: -0.87 -1.38 3.43; In 23: -0.60 3.71 0.57; Ga 42: -0.87 -3.70 0.35", "O": "atom 133", "is": "the most changed O within 4 Å", "neighbours_(and_how_many_O_each_metal_has)": "Zn at 2.04 Å (4 O), In at 2.07 Å (6 O), In at 2.24 Å (5 O), In at 2.29 Å (5 O)", "from_the_defect_Å": 2.71, "in_the_perfect_film": "Zn at 1.99 Å (4 O), In at 2.14 Å (6 O), In at 2.23 Å (6 O), In at 2.25 Å (5 O)", "moved_from_there_Å": 0.14, "initial-state_shift_in_r²SCAN_eV": 0.15, "of_which_the_change_from_the_perfect_film_eV": 0.38, "absorption_in_the_perfect_film": {"cross-section_in_Mb_at_every_0.5_eV_from_528_eV": {"r²SCAN, whole hole": "0.00 0.00 0.00 0.00 0.01 0.03 0.09 0.22 0.45 0.77 1.06 1.08 0.81 0.51 0.39 0.41 0.43 0.51 0.72 0.94 0.99 0.94 0.84 0.76 0.74 0.71 0.60 0.47 0.37 0.29 0.26 0.26 0.28 0.30 0.30 0.33 0.38 0.41 0.39 0.36 0.36", "r²SCAN, half a hole": "0.00 0.00 0.00 0.01 0.03 0.07 0.15 0.27 0.46 0.77 1.13 1.21 0.86 0.56 0.48 0.45 0.46 0.60 0.78 0.91 1.03 1.12 1.08 1.00 1.00 0.97 0.81 0.61 0.45 0.36 0.33 0.35 0.36 0.36 0.36 0.41 0.46 0.46 0.43 0.41 0.40", "LAK, whole hole": "0.00 0.00 0.00 0.00 0.01 0.04 0.10 0.24 0.47 0.80 1.05 1.00 0.75 0.48 0.40 0.40 0.42 0.50 0.70 0.89 0.95 0.91 0.80 0.72 0.71 0.68 0.58 0.47 0.37 0.29 0.26 0.26 0.28 0.30 0.30 0.33 0.38 0.41 0.38 0.36 0.35"}, "peaks_in_eV_(and_Mb)": {"r²SCAN, whole hole": "533.2 (1.11), 537.9 (0.99), 546.6 (0.41)", "r²SCAN, half a hole": "533.3 (1.24), 538.6 (1.12), 546.2 (0.47)", "LAK, whole hole": "533.1 (1.07), 538.0 (0.95), 546.5 (0.41)"}, "edge_eV": {"r²SCAN, whole hole": 531.58, "r²SCAN, half a hole": 531.42, "LAK, whole hole": 531.54}, "mean_energy_eV": {"r²SCAN, whole hole": 538.47, "r²SCAN, half a hole": 538.64, "LAK, whole hole": 538.48}}, "absorption_with_the_defect": {"cross-section_in_Mb_at_every_0.5_eV_from_528_eV": {"r²SCAN, whole hole": "0.00 0.00 0.00 0.00 0.02 0.09 0.31 0.57 0.65 0.64 0.71 0.81 0.78 0.59 0.45 0.40 0.43 0.51 0.65 0.83 0.88 0.82 0.78 0.76 0.69 0.64 0.58 0.49 0.38 0.29 0.26 0.26 0.29 0.33 0.36 0.39 0.43 0.46 0.42 0.38 0.38", "r²SCAN, half a hole": "0.00 0.00 0.00 0.02 0.06 0.16 0.40 0.66 0.76 0.77 0.84 0.92 0.82 0.63 0.50 0.45 0.48 0.58 0.75 0.87 0.92 0.97 1.02 0.97 0.90 0.84 0.73 0.57 0.42 0.33 0.30 0.32 0.37 0.42 0.43 0.48 0.52 0.49 0.44 0.44 0.44", "LAK, whole hole": "0.00 0.00 0.00 0.00 0.02 0.12 0.35 0.56 0.61 0.63 0.73 0.79 0.72 0.54 0.43 0.38 0.42 0.50 0.64 0.80 0.84 0.79 0.76 0.73 0.67 0.61 0.55 0.47 0.37 0.29 0.26 0.26 0.29 0.33 0.35 0.38 0.43 0.45 0.41 0.38 0.38"}, "peaks_in_eV_(and_Mb)": {"r²SCAN, whole hole": "533.7 (0.82), 537.9 (0.88), 546.4 (0.46)", "r²SCAN, half a hole": "533.5 (0.92), 539.0 (1.02), 546.0 (0.52)", "LAK, whole hole": "533.5 (0.79), 537.9 (0.84), 546.4 (0.45)"}, "edge_eV": {"r²SCAN, whole hole": 530.9, "r²SCAN, half a hole": 530.72, "LAK, whole hole": 530.81}, "mean_energy_eV": {"r²SCAN, whole hole": 538.48, "r²SCAN, half a hole": 538.49, "LAK, whole hole": 538.47}}, "change_from_the_perfect_film_eV": {"edge": {"r²SCAN, whole hole": -0.68, "r²SCAN, half a hole": -0.7, "LAK, whole hole": -0.73}, "mean energy": {"r²SCAN, whole hole": 0.01, "r²SCAN, half a hole": -0.15, "LAK, whole hole": -0.01}}, "run_times": ["r²SCAN ground state, with core levels and field gradients, in VASP, 2 runs (167 to 168 atoms): 541 to 627 s each on 16 vCPUs (AMD EPYC, Intel Xeon).", "r²SCAN single point with a core hole, and its absorption at that density, in VASP, 2 runs (167 to 168 atoms): 2,160 to 2,387 s each on 16 vCPUs (Intel Xeon).", "r²SCAN single point with half a core hole, and its absorption at that density, in VASP, 2 runs (167 to 168 atoms): 2,221 to 2,950 s each on 16 vCPUs (AMD EPYC, Intel Xeon).", "LAK single point with a core hole, and its absorption at that density, in VASP, 2 runs (167 to 168 atoms): 3,067 to 3,236 s each on 16 vCPUs (AMD EPYC).", "LAK ground state, with core levels and field gradients, in VASP, 2 runs (167 to 168 atoms): 633 to 1,911 s each on 16 vCPUs (AMD EPYC, Intel Xeon)."]}